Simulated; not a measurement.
{"material": "amorphous SiO₂/largely crystalline HfO₂ with an oxide layer of 50% C and 50% Sr", "family": "dipole layers between amorphous silica and largely crystalline hafnia", "design": {"dopant": "C", "codopant": "Sr", "share": 50}, "added_cations_1e14_per_cm2": {"C": 3.63, "Sr": 3.63}, "method": "Learned potentials made this structure. NEP89 quenched the two films, and PET-MAD relaxed them, and then, with every mass set to 25 u, melted the middle of the stack at 5000 K, held it at 3200 K for 4.5 ps, cooled it to 1400 K in 9 ps and then to 100 K, and relaxed it. r²SCAN at 500 eV (PAW, Γ point, dipole correction) then relaxed it for up to 12 steps, towards 0.12 eV/Å. Atoms tagged 0 stayed where the potentials put them, and those tagged 2 moved as one body. The undoped stacks' and crystalline oxides' values were calculated beforehand in the DFT code, with the same PAW files. A threshold shift is the vacuum step of a blank, which is the same stack with a layer of HfO₂, less this stack's. In trials with C alone, no chain of bonds joined the silica to the hafnia in 12 of 16 cells. The shift of such a cell is that of two separate faces with the oxide between them, and not of a bonded gate stack. About half of the carbon was free CO₂.", "check_against_measurements": "This method missed its check: for six elements, differences between mean shifts were 0.32 V off, where 0.25 was allowed and predicting no change gives 0.44. That supports a large change's direction, and not its size. The other quantities are unchecked. No measured shift was compared for C. Measured with Sr alone, in other stacks: the most negative of five caps of unknown dose (Kirsch et al., Applied Physics Letters, 2008), whose shifts were 0.25 to 0.6 V in size (Sivasubramani et al., VLSI Symposium 2007).", "limits": "There is no silicon channel, gate metal or fixed charge, and the layer was put at the interface by hand. The potentials have no explicit long-range electrostatics. PET-MAD's energies favour large dipoles more than r²SCAN's do, so it probably exaggerates differences between layers. The slab's free faces can set its gap. The melt's height is fixed by an assumed volume for each oxide, which the added thickness mostly repeats.", "note": "This is one small glass. Its step scatters from glass to glass by 0.6 to 1.2 V, depending on the layer, so only the mean of many is a prediction. A state's shares are as the DFT code divides it among the atoms, and another division would give other shares.", "zero_of_the_shifts": "The blank only adds HfO₂ to HfO₂, which should shift nothing, yet its vacuum step lies 0.26 ± 0.05 V from that of the stack with no layer, for an unknown cause. So the zero of these shifts is unsure by about that much, and those from the blank were mostly more negative than the measured ones.", "threshold_shift_of_all_cells_V": {"mean": -0.908, "standard_error": 0.102, "cells": 125, "mean_from_the_stack_with_no_layer": -0.639}, "r2SCAN": {"vacuum_step_hafnia_less_silica_eV": -0.664, "slab_gap_eV": 4.072, "highest_filled_state_shares": {"O": 0.94, "Si": 0.0, "Hf": 0.04, "C": 0.01, "Sr": 0.01}, "lowest_empty_state_shares": {"O": 0.4, "Si": 0.0, "Hf": 0.59, "C": 0.0, "Sr": 0.0}, "threshold_shift_V": -0.861, "largest_force_left_eV_per_angstrom": 1.657, "dopants": {"C": {"effective_coordination_number": 2.68, "oxygen_bond_angstrom": 1.258, "share_of_its_oxygens_on_Si": 0.0, "share_of_its_oxygens_on_Hf": 0.45}, "Sr": {"effective_coordination_number": 6.18, "oxygen_bond_angstrom": 2.558, "share_of_its_oxygens_on_Si": 0.24, "share_of_its_oxygens_on_Hf": 0.57}}, "Si_O_Si_bridges": 47, "oxygens_on_one_Si": 2, "O_O_bonds": 0}, "structure_from_the_learned_potentials": {"cell_angstrom": [10.5, 10.5, 30.0], "elements": "O Si Si O O O Si O O O O Si O Si Si O Si Si O O O Si Si O O O O O O O O O Si O O O Si Si O O O Si O O O O Si O Si O Si O O O O Si O O Si Si O O Si Si O O Si O Si O O O Hf O O Hf O O Hf O O O Hf Hf Hf O O Hf O O Hf O O Hf O O O Hf O O O O O O Hf Hf O O O O O O O O O O O Hf Hf O O O O O O Hf Hf O O Hf O O Hf Hf Hf O O O O Hf O Hf Hf Hf C C Sr O O O O Sr O O C Sr O O O O O O Sr C", "tags": "11011110011110101111101110110111100101000000001100000110011111001001000012212211222112212211122211111112211121121222122111212212221122222111122111111111111111111111", "positions_angstrom": [[1.368, 2.472, 9.832], [1.719, 7.983, 9.451], [0.545, 3.571, 8.959], [0.314, 2.473, 12.314], [0.065, 4.69, 10.079], [8.278, 3.042, 12.123], [4.598, 2.353, 11.686], [4.433, 6.752, 5.372], [5.133, 9.379, 5.868], [8.436, 9.519, 10.671], [4.854, 5.503, 9.605], [10.103, 6.18, 10.528], [8.765, 0.576, 12.77], [8.955, 9.348, 7.009], [5.237, 10.008, 12.124], [5.259, 4.156, 5.428], [10.491, 7.615, 13.184], [8.224, 9.596, 12.293], [1.267, 8.545, 12.738], [4.914, 1.951, 10.115], [7.364, 5.34, 12.714], [8.358, 6.497, 8.262], [2.357, 9.441, 11.943], [5.559, 3.545, 12.172], [3.042, 2.795, 11.769], [4.256, 7.725, 7.81], [8.667, 6.442, 9.848], [10.25, 6.3, 12.143], [6.817, 6.023, 8.186], [5.045, 1.049, 12.554], [9.112, 8.488, 13.026], [6.635, 9.364, 12.72], [5.739, 0.686, 9.518], [9.848, 2.943, 7.985], [9.446, 10.3, 8.223], [3.87, 9.229, 12.575], [4.066, 5.213, 5.806], [1.656, 2.052, 11.404], [5.896, 3.523, 7.839], [5.955, 1.586, 5.913], [10.474, 4.151, 5.696], [6.244, 3.152, 6.293], [1.408, 8.662, 8.046], [2.59, 8.597, 5.805], [10.284, 9.016, 6.083], [8.441, 7.936, 7.583], [7.034, 4.112, 11.767], [9.619, 1.318, 10.415], [6.064, 0.06, 6.527], [7.864, 3.404, 6.106], [1.165, 8.214, 6.513], [2.559, 4.74, 5.359], [1.379, 4.453, 7.862], [7.321, 1.025, 9.45], [1.882, 0.488, 11.799], [1.242, 4.994, 6.31], [0.971, 6.608, 6.342], [2.518, 6.584, 9.391], [9.339, 1.842, 11.919], [8.719, 0.24, 9.612], [5.416, 9.937, 10.51], [7.038, 4.192, 10.137], [9.262, 3.897, 6.77], [3.867, 6.323, 8.599], [2.499, 8.99, 10.402], [5.434, 0.229, 8.026], [4.122, 8.143, 6.212], [0.326, 7.539, 10.068], [6.134, 4.733, 8.9], [9.126, 5.378, 7.412], [7.634, 10.082, 6.37], [3.843, 5.244, 7.405], [3.908, 4.047, 17.902], [5.597, 7.696, 22.825], [5.596, 10.419, 22.631], [3.975, 0.431, 17.714], [9.096, 7.695, 22.823], [7.348, 5.209, 24.586], [9.2, 7.642, 20.382], [6.936, 3.586, 20.779], [9.099, 10.419, 22.632], [0.346, 2.769, 24.636], [9.096, 3.916, 24.213], [8.687, 3.891, 19.78], [5.49, 2.142, 20.145], [3.845, 5.21, 24.586], [9.094, 2.445, 22.823], [3.756, 7.569, 19.055], [3.846, 8.018, 24.638], [7.346, 2.768, 24.641], [9.113, 0.4, 20.526], [5.878, 7.859, 19.432], [5.548, 0.174, 19.079], [9.098, 9.166, 24.215], [0.347, 8.018, 24.638], [0.347, 10.46, 24.588], [0.456, 1.174, 21.022], [1.739, 5.254, 20.405], [3.734, 8.944, 17.634], [7.899, 9.21, 20.457], [7.551, 6.475, 21.004], [6.637, 7.299, 16.19], [0.031, 4.184, 20.388], [0.345, 5.21, 24.586], [2.097, 3.916, 24.213], [6.976, 6.831, 17.954], [3.878, 6.314, 20.937], [3.135, 2.405, 14.486], [7.346, 10.458, 24.588], [2.201, 4.005, 18.883], [8.935, 1.97, 19.259], [9.098, 5.169, 22.629], [4.827, 5.868, 18.405], [2.097, 10.418, 22.631], [5.597, 5.17, 22.63], [5.597, 2.445, 22.826], [7.11, 0.981, 21.025], [5.597, 3.916, 24.213], [7.346, 6.581, 23.112], [0.042, 9.345, 20.143], [9.654, 3.24, 15.995], [0.329, 6.668, 21.045], [2.097, 2.444, 22.823], [9.713, 4.36, 17.908], [3.846, 2.769, 24.639], [3.846, 1.329, 23.114], [5.769, 5.354, 20.422], [7.347, 8.017, 24.64], [2.096, 5.169, 22.63], [2.097, 9.165, 24.214], [4.992, 2.333, 18.153], [3.665, 9.062, 20.492], [0.346, 6.58, 23.112], [5.597, 9.166, 24.215], [0.345, 1.33, 23.113], [2.096, 7.696, 22.822], [3.846, 10.46, 24.589], [9.558, 0.302, 16.78], [2.886, 2.258, 16.735], [1.948, 10.26, 20.533], [8.913, 7.309, 18.467], [7.346, 1.33, 23.114], [3.846, 6.581, 23.112], [5.843, 9.559, 20.629], [8.484, 0.571, 16.41], [3.362, 1.837, 15.524], [5.777, 6.487, 14.236], [4.479, 3.876, 20.046], [3.926, 1.208, 21.024], [4.568, 4.716, 15.893], [0.071, 6.916, 14.591], [0.702, 2.331, 18.024], [4.058, 0.722, 15.681], [1.948, 6.731, 18.987], [9.293, 4.262, 16.668], [9.504, 4.668, 13.873], [2.268, 0.557, 18.769], [2.522, 5.215, 16.494], [8.684, 5.252, 16.156], [3.379, 6.136, 14.621], [7.215, 5.003, 18.767], [7.418, 0.814, 16.052], [0.472, 6.702, 16.977], [3.468, 5.379, 15.608]]}, "structure_after_r2SCAN": {"cell_angstrom": [10.5, 10.5, 30.0], "elements": "O Si Si O O O Si O O O O Si O Si Si O Si Si O O O Si Si O O O O O O O O O Si O O O Si Si O O O Si O O O O Si O Si O Si O O O O Si O O Si Si O O Si Si O O Si O Si O O O Hf O O Hf O O Hf O O O Hf Hf Hf O O Hf O O Hf O O Hf O O O Hf O O O O O O Hf Hf O O O O O O O O O O O Hf Hf O O O O O O Hf Hf O O Hf O O Hf Hf Hf O O O O Hf O Hf Hf Hf C C Sr O O O O Sr O O C Sr O O O O O O Sr C", "tags": "11011110011110101111101110110111100101000000001100000110011111001001000012212211222112212211122211111112211121121222122111212212221122222111122111111111111111111111", "positions_angstrom": [[1.425, 2.508, 9.825], [1.711, 7.979, 9.454], [0.545, 3.571, 8.959], [0.317, 2.499, 12.245], [0.049, 4.685, 10.071], [8.28, 2.988, 12.068], [4.637, 2.422, 11.669], [4.433, 6.752, 5.372], [5.133, 9.379, 5.868], [8.407, 9.538, 10.644], [4.852, 5.498, 9.6], [10.093, 6.178, 10.528], [8.848, 0.562, 12.739], [8.955, 9.348, 7.009], [5.225, 10.073, 12.142], [5.259, 4.156, 5.428], [10.46, 7.633, 13.168], [8.221, 9.617, 12.269], [1.216, 8.611, 12.74], [4.926, 2.008, 10.1], [7.518, 5.341, 12.654], [8.358, 6.497, 8.262], [2.341, 9.47, 11.954], [5.607, 3.609, 12.16], [3.071, 2.825, 11.829], [4.256, 7.725, 7.81], [8.655, 6.437, 9.849], [10.32, 6.314, 12.127], [6.817, 6.023, 8.186], [5.045, 1.126, 12.564], [9.066, 8.463, 12.965], [6.642, 9.482, 12.715], [5.738, 0.723, 9.513], [9.848, 2.943, 7.985], [9.446, 10.3, 8.223], [3.851, 9.322, 12.585], [4.066, 5.213, 5.806], [1.69, 2.088, 11.401], [5.896, 3.523, 7.839], [5.955, 1.586, 5.913], [10.474, 4.151, 5.696], [6.244, 3.152, 6.293], [1.408, 8.662, 8.046], [2.59, 8.597, 5.805], [10.284, 9.016, 6.083], [8.441, 7.936, 7.583], [7.114, 4.131, 11.74], [9.647, 1.312, 10.362], [6.064, 0.06, 6.527], [7.864, 3.404, 6.106], [1.165, 8.214, 6.513], [2.559, 4.74, 5.359], [1.379, 4.453, 7.862], [7.32, 1.057, 9.427], [1.895, 0.521, 11.753], [1.242, 4.994, 6.31], [0.971, 6.608, 6.342], [2.514, 6.581, 9.379], [9.367, 1.83, 11.866], [8.709, 0.251, 9.594], [5.394, 10.005, 10.524], [7.058, 4.182, 10.108], [9.262, 3.897, 6.77], [3.867, 6.323, 8.599], [2.484, 8.968, 10.424], [5.434, 0.229, 8.026], [4.122, 8.143, 6.212], [0.302, 7.529, 10.018], [6.134, 4.733, 8.9], [9.126, 5.378, 7.412], [7.634, 10.082, 6.37], [3.843, 5.244, 7.405], [3.204, 4.865, 17.811], [4.814, 8.489, 22.759], [4.813, 11.212, 22.566], [3.158, 1.265, 17.629], [8.313, 8.488, 22.758], [6.565, 6.002, 24.52], [8.403, 8.414, 20.312], [6.155, 4.394, 20.702], [8.316, 11.212, 22.566], [-0.437, 3.561, 24.57], [8.313, 4.709, 24.147], [7.876, 4.724, 19.66], [4.738, 2.92, 20.05], [3.062, 6.003, 24.521], [8.312, 3.238, 22.758], [3.012, 8.429, 18.922], [3.063, 8.811, 24.573], [6.563, 3.561, 24.576], [8.3, 1.17, 20.47], [5.072, 8.685, 19.407], [4.759, 0.969, 19.0], [8.315, 9.958, 24.149], [-0.436, 8.81, 24.572], [-0.436, 11.253, 24.523], [-0.311, 1.947, 20.92], [1.001, 6.19, 20.328], [3.09, 9.783, 17.495], [7.111, 9.995, 20.34], [6.759, 7.252, 20.926], [6.21, 7.744, 16.068], [-0.734, 5.06, 20.159], [-0.438, 6.003, 24.521], [1.314, 4.708, 24.147], [6.196, 7.626, 17.934], [3.058, 7.082, 20.849], [1.41, 3.232, 14.659], [6.563, 11.251, 24.523], [1.419, 5.091, 18.681], [8.106, 2.782, 19.262], [8.315, 5.962, 22.563], [4.069, 6.715, 18.321], [1.314, 11.211, 22.566], [4.814, 5.963, 22.565], [4.814, 3.238, 22.76], [6.325, 1.765, 20.966], [4.814, 4.709, 24.148], [6.563, 7.374, 23.047], [-0.761, 10.1, 20.128], [9.124, 3.418, 16.11], [-0.437, 7.492, 20.992], [1.314, 3.237, 22.758], [8.816, 4.989, 17.677], [3.064, 3.562, 24.574], [3.063, 2.122, 23.049], [4.966, 6.143, 20.369], [6.564, 8.81, 24.575], [1.313, 5.962, 22.564], [1.314, 9.958, 24.148], [4.209, 3.09, 18.052], [2.886, 9.839, 20.439], [-0.437, 7.373, 23.046], [4.814, 9.959, 24.149], [-0.438, 2.122, 23.048], [1.313, 8.489, 22.756], [3.063, 11.252, 24.524], [8.79, 0.669, 17.242], [1.942, 3.164, 16.863], [1.112, 10.928, 20.491], [8.181, 7.938, 18.432], [6.563, 2.123, 23.049], [3.063, 7.374, 23.047], [5.028, 10.378, 20.567], [7.794, 1.003, 16.724], [2.049, 2.71, 15.598], [5.988, 6.233, 14.377], [3.703, 4.659, 19.923], [3.212, 2.009, 20.963], [4.175, 5.116, 15.88], [-0.017, 6.95, 14.582], [-0.02, 3.164, 18.45], [2.821, 1.651, 15.552], [1.159, 7.709, 18.931], [8.61, 4.545, 16.439], [9.911, 4.525, 13.866], [1.52, 1.257, 18.757], [2.225, 6.021, 16.228], [8.076, 5.331, 15.587], [3.365, 6.518, 14.335], [6.395, 5.788, 18.668], [6.796, 1.306, 16.223], [-0.187, 7.028, 16.963], [3.229, 5.931, 15.4]]}, "run_times": ["melt and quench of 2 cells with the learned potential PET-MAD, 64 runs (164 atoms): 3,120 to 6,365 s each on 4 vCPUs (AMD EPYC, Intel Xeon).", "r²SCAN relaxation, 126 runs (164 atoms): 110 to 1,113 s each on 16 vCPUs (AMD EPYC, Intel Xeon).", "HSE06 single point, 4 runs (164 atoms): 417 to 576 s each on 16 vCPUs (AMD EPYC)."]}